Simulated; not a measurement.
{"formula": "Rb3Mg2SnCl9", "space_group": "P-3m1", "property": "Bader charges", "method": {"name": "r²SCAN+rVV10, with Bader's analysis of the density", "program": "our DFT code", "known_error": "In our tests on over 100 crystals, our DFT code's and VASP's mean charges of an element differed by 0.01 e in the median, and by about 0.3 e at most, in perchlorates, where our DFT code's match a calculation with all the electrons."}, "notes": ["Sites are numbered by element in the order of the structure's list, and are given only where an element's atoms differ by 0.05 e or more.", "A Bader charge is not an oxidation state: in a salt it's usually smaller, and in an alloy it also counts how the atoms share the space.", "Our own script averages the atoms' charges, and gives any maximum of the density on a bond between two like atoms of a non-metal or metalloid to those atoms.", "The values leave out spin–orbit coupling.", "The remaining notes are on the crystal's structure and ground state.", "The gap of a halide in r²SCAN+rVV10 is typically 25 to 35% too narrow, by our tests."], "structure": {"cell": {"a": 7.248, "c": 8.997}, "sites": [["Rb", "1a", 0, 0, 0], ["Rb", "2d", "1/3", "2/3", 0.3273], ["Mg", "2d", "1/3", "2/3", 0.8475], ["Sn", "1b", 0, 0, 0.5], ["Cl", "3e", 0.5, 0, 0], ["Cl", "6i", 0.1748, 0.8252, 0.6842]], "relaxed_in": "r²SCAN+rVV10", "starting_structure": "a calculated one from the Alexandria database"}, "values": {"mean_charges_e": {"Rb": 0.89, "Mg": 1.74, "Sn": 1.38, "Cl": -0.84}, "charges_of_unlike_sites_e": {"Cl1": -0.88, "Cl2": -0.82}, "mean_basin_volumes_Å3": {"Rb": 29.2, "Mg": 5.5, "Sn": 20.2, "Cl": 32.3}}, "ground_state": {"method": "r²SCAN+rVV10", "program": "our DFT code", "energy_above_hull_meV_per_atom": 33, "magnetic_order": "none"}, "run_times": {"this_property": ["Our DFT code, r²SCAN+rVV10 single point with Bader charges (15 atoms, 5×5×5 k-mesh): 40 s on 4 vCPUs (Intel Xeon)."]}}